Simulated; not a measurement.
{"formula": "Mo2SeS3", "space_group": "P3m1", "property": "point defect", "of": {"defect": "S on Se's site"}, "method": {"name": "r²SCAN+rVV10 supercell at one k-point, searched from several starting structures in PBEsol, corrected for its size, and set against HSE06's band edges", "program": "VASP 6.6.1, with our DFT code for the band edges and the permittivity, and pydefect 0.10.1 for the correction", "known_error": "This sort of defect wasn't checked systematically, but donors' levels deeper than 0.1 eV were 0.4 eV from measured ones on average, and anion vacancies' 0.6 eV; formation energies were 0.5 eV off for Schottky and Frenkel pairs, nearly all in halides, and a like calculation of neutral oxygen vacancies was 0.8 eV off."}, "notes": ["Charges from +2 to −2 were calculated, in a supercell of 54 atoms whose images lie 9.6 Å apart. There, at one mean-value k-point, away from Γ, VASP relaxed 13 defect structures with PBEsol, and then, with r²SCAN+rVV10, the best at each charge that the defect held. A relaxation stops, often at its first step in the second functional, once it is predicted to gain under 4 meV more in the first or 8 meV in the second, and that gain is counted. One that runs out of steps may have up to 50 meV left. The size correction (after Kumagai and Oba) uses a static permittivity of 6.1 to 15.4 by axis.", "An electron that might trap itself beside it wasn't sought. Only the nearest neighbours are listed, so longer bonds may be left out."], "caution": "The crystal's structure or ground state is in some doubt; see the notes after the results.", "values": {"host_band_gap_eV": 1.17, "stable_charges": [0], "transition_levels": [], "formation_energy_with_fermi_level_at_valence_band_top_eV": {"0": -0.07}, "formation_energy_with_fermi_level_in_mid_gap_eV": -0.07, "growth_for_these_energies": {"favours_the_defect": "most", "chemical_potentials_from_elements_at_0_K_eV": {"S": -0.35, "Se": 0.0}, "in_equilibrium_with": ["the phases into which the crystal would decompose, in its place", "solid MoS₂ from the Materials Project"]}}, "structure": {"cell": {"a": 3.205, "c": 12.595}, "sites": [["Mo", "1a", 0, 0, 0], ["Mo", "1b", "1/3", "2/3", 0.4899], ["Se", "1a", 0, 0, 0.6252], ["S", "1a", 0, 0, 0.3682], ["S", "1b", "1/3", "2/3", 0.1228], ["S", "1b", "1/3", "2/3", 0.8773]], "relaxed_in": "r²SCAN+rVV10", "starting_structure": "a calculated one from the Materials Project"}, "ground_state": {"method": "r²SCAN+rVV10", "program": "our DFT code", "energy_above_hull_meV_per_atom": 7, "magnetic_order": "none"}, "notes_on_the_results": {"notes": ["Aligned by the mean electrostatic potential, HSE06's valence-band top lies 0.26 eV below r²SCAN+rVV10's, and its conduction-band bottom 0.08 eV above r²SCAN+rVV10's, whose gap is 0.83 eV with the supercell's settings. Unless it is said below, a deep level stays put while those edges move, so its depth changes by that edge's shift.", "The defect is neutral at every Fermi level, with no level in the gap.", "At a charge of 0, it has 3 Mo at 2.39 Å, where Se had 3 Mo at 2.52 Å.", "These energies put the crystal 7 meV per atom above its competing phases of other formulas, which is within the functional's error, so it is taken as level with them, which narrows the chemical potentials' range or fixes them.", "When neutral it costs about nothing, so it mixes freely with the host.", "The remaining notes are on the crystal's structure and ground state.", "An estimate puts this formula's other structure higher. It rests on a stored DFT result in our DFT code's r²SCAN, shifted by a fit to the scale of our DFT code's r²SCAN+rVV10. Only the shift depends on a structure that a learned potential relaxed.", "At its size, the gap in r²SCAN+rVV10 is typically 20 to 40% too narrow, by our tests, and can be under half the real one."]}, "run_times": {"this_property": ["Our DFT code, r²SCAN single point, 2 runs (6 atoms): 5 s (98 k-points) and 9 s (432 k-points) on 4 vCPUs (Intel Xeon).", "Our DFT code, r²SCAN single point with band energies, 3 runs (6 atoms, 225 k-points): from 6 s (bands at 4 k-points) to 17 s (bands at 179 k-points) on 4 vCPUs, summing to 31 s.", "Our DFT code, HSE06 single point with band energies (6 atoms, 225 k-points, bands at 2 k-points): 55 s on 16 vCPUs (AMD EPYC).", "Our DFT code, HSE06 single point (6 atoms, 225 k-points): 40 s on 16 vCPUs (AMD EPYC).", "Our DFT code, r²SCAN DFPT Γ-point phonons, permittivity and Born charges with their ground state (6 atoms, 225 k-points, 225-point k-mesh for the density and further k-points of its own for the field's response): 19 s on 16 vCPUs (AMD EPYC).", "pydefect, finite-size charge corrections, 12 runs: 2 to 3 s each on 4 vCPUs (AMD EPYC), summing to 28 s.", "Its runs, timed or not, include those on the perfect crystal, and any on an element, but not those behind its hull of competing phases."]}}